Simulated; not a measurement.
{"formula": "Na4Ga3Ge3O12(BH4)", "space_group": "P-43n", "property": "relaxed structure and formation energy", "method": {"name": "r²SCAN", "program": "dft", "known_error": "On oxides and halides in our tests, it missed measured formation enthalpies by 0.07 eV per atom and volumes by 1% on average. Its competing phases and elements may have used any of our builds. Put on one zero, their energies agreed within 0.13 meV per atom in nine of ten, but about one magnetic run in fifty ended in another state."}, "notes": ["A learned potential took the relaxation's first steps, and DFT finished it. No distortion of lower symmetry was looked for, except any that an order of spins or orbitals brings, so the crystal may be unstable against one.", "The hull is built from a list of measured and predicted phases of these elements, in the same method. Most of those were relaxed by a learned potential and then loosely by DFT, which in a few left the potential's cell as it was.", "Our list of phases has no other structure of this formula, so none was compared.", "The gap in r²SCAN is typically 20 to 30% too narrow, by our tests."], "structure": {"cell": {"a": 9.098}, "sites": [["Na", "8e", 0.1676, 0.1676, 0.1676], ["Ga", "6c", 0.25, 0.5, 0], ["Ge", "6d", 0.25, 0, 0.5], ["H", "8e", 0.4224, 0.4224, 0.4224], ["B", "2a", 0, 0, 0], ["O", "24i", 0.0836, 0.362, 0.6452]], "relaxed_in": "r²SCAN", "before_relaxation": {"source": "a calculated one from the Materials Project", "space_group": "P-43n", "cell": {"a": 9.242}, "sites": [["Na", "8e", 0.1706, 0.1706, 0.1706], ["Ga", "6c", 0.25, 0.5, 0], ["Ge", "6d", 0.25, 0, 0.5], ["H", "8e", 0.4231, 0.4231, 0.4231], ["B", "2a", 0, 0, 0], ["O", "24i", 0.081, 0.3608, 0.6465]]}}, "values": {"formation_energy_eV_per_atom": -1.653, "energy_above_hull_meV_per_atom": 78, "cohesive_energy_eV_per_atom": 4.4, "band_gap_eV": 4.37, "gap_is_direct": true, "least_direct_gap_eV": 4.37, "density_g_per_cm3": 3.2, "volume_Å3_per_atom": 13.95, "magnetic_order": "none", "dimensions_of_bonding": 3, "is_polar": false, "nearest_neighbours_Å": {"H–B": 1.22, "Ge–O": 1.75, "Ga–O": 1.83, "Na–O": 2.29}, "neighbours": {"Na": "3 O at 2.29 Å and 3 H at 2.51 Å", "Ga": "4 O at 1.83 Å [GaO₄ tetrahedron]", "Ge": "4 O at 1.75 Å [GeO₄ tetrahedron, angles 107 to 114°]", "H": "1 B at 1.22 Å and 3 Na at 2.51 Å", "B": "4 H at 1.22 Å", "O": "1 Ge at 1.75 Å, 1 Ga at 1.83 Å (Ge–O–Ga 128°) and 1 Na at 2.29 Å"}, "shortest_distances_of_other_pairs_Å": {"Na–B": 2.64, "Ga–Ge": 3.22, "Na–Ga": 3.47, "Na–Ge": 3.47}, "lowest_mixture_of_other_formulas": [{"formula": "GaO(OH)", "space_group": "Pnma", "share_of_atoms": 0.296, "formation_energy_eV_per_atom": -1.723, "structure_is_from": "the Materials Project"}, {"formula": "Na2GeO3", "space_group": "Cmc2_1", "share_of_atoms": 0.222, "formation_energy_eV_per_atom": -1.948, "structure_is_from": "the Materials Project"}, {"formula": "NaGaO2", "space_group": "Pna2_1", "share_of_atoms": 0.148, "formation_energy_eV_per_atom": -2.06, "structure_is_from": "the Materials Project"}, {"formula": "NaB(OH)4", "space_group": "P2_1/c", "share_of_atoms": 0.148, "formation_energy_eV_per_atom": -1.625, "structure_is_from": "the Materials Project"}, {"formula": "Na3B3O5(OH)2", "space_group": "Pnma", "share_of_atoms": 0.111, "formation_energy_eV_per_atom": -2.179, "structure_is_from": "the Materials Project"}, {"formula": "Ge", "share_of_atoms": 0.074}], "energy_above_that_mixture_meV_per_atom": 78}, "notes_on_the_results": {"notes": ["Through its 3 H and 3 O, Na shares a face with 1 B, edges with 3 Na, and corners with 3 Ga and 3 Ge. Through its 4 O, Ga shares corners with 4 Na and 4 Ge. Through its 4 O, Ge shares corners with 4 Na and 4 Ga. Through its 4 H, B shares faces with 4 Na.", "The formation energy is relative to bcc Na, α-Ga, diamond Ge, H₂ molecules, α-rhombohedral B and O₂ molecules.", "The relaxed crystal is itself among the listed phases, one from the Materials Project, and the Materials Project or the COD lists a sample in its space group.", "No moments survive from a start with parallel spins.", "The band gap is direct, at Γ."]}, "run_times": {"relaxation_and_ground_state": ["The learned potential PET-MAD, first guess at the structure, which DFT may not use (54 atoms): 23 s on 4 vCPUs (AMD EPYC).", "r²SCAN single point, 2 runs (54 atoms): 10 s (54 k-points) and 18 s (3×3×3 k-mesh, spin-polarised) on 16 vCPUs (AMD EPYC).", "r²SCAN relaxation (54 atoms, 3×3×3 k-mesh, 5 steps): 18 s on 16 vCPUs (AMD EPYC).", "r²SCAN single point with band energies, 2 runs (54 atoms, 3×3×3 k-mesh): 15 s (bands at 8 k-points) and 26 s (bands at 26 k-points) on 16 vCPUs (AMD EPYC).", "Together these used 25 vCPU-minutes."]}}